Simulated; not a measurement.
{"formula": "BaS2", "space_group": "C2/c", "property": "quasiparticle band gap", "method": {"name": "G₀W₀ from r²SCAN, without phonons or spin–orbit coupling, but for the values that name the coupling", "program": "dft", "known_error": "In our tests on 44 semiconductors without heavy atoms, none an oxide, G₀W₀ from r²SCAN missed the measured band gap by 0.15 eV on average, and was more often too wide."}, "notes": ["For the gap with spin–orbit coupling, each band edge is moved as the coupling moves it in r²SCAN.", "Excitons absorb light below this gap: by some tens of meV in a covalent semiconductor, by up to several tenths of an eV in an oxide, and by 1 to 4 eV where molecular ions or separate groups, such as NO₂⁻ or VO₄³⁻, hold them.", "The DFT code gives the quasiparticle levels, and our own scripts extrapolate them in plane waves and k-points and interpolate them onto a denser mesh of k-points.", "Coordinates of k are in the reciprocal axes of the conventional cell."], "caution": "The crystal's structure or ground state is in some doubt; see the notes after the results.", "structure": {"cell": {"a": 9.302, "b": 4.739, "c": 9.03, "beta": 118.32}, "sites": [["Ba", "4e", 0, 0.1437, 0.25], ["S", "8f", 0.1612, 0.353, 0.0221]], "relaxed_in": "r²SCAN+rVV10", "starting_structure": "a measured one from the Crystallography Open Database"}, "values": {"band_gap_eV": 3.52, "gap_type": "indirect, but nearly direct", "valence_top_at": "zone-boundary point k = (0.5, 0.5, −0.5)", "conduction_bottom_at": "zone-boundary point k = (1, 0, 0)", "least_direct_gap_eV": 3.54, "least_direct_gap_at": "zone-boundary point k = (0.5, 0.5, −0.5)", "numerical_error_eV": 0.07, "quasiparticle_weight_at_valence_top": 0.77, "quasiparticle_weight_at_conduction_bottom": 0.78, "gap_between_the_same_states_in_r²SCAN_eV": 1.94, "gap_between_the_same_states_with_bare_exchange_eV": 9.1, "band_gap_with_spin_orbit_eV": 3.51, "least_direct_gap_with_spin_orbit_eV": 3.54}, "measured": ["Measured on BaS2 (C2/c): band gap 2.72 eV (nanostructure, diffuse reflectance).", "Measured on BaS2 (C2/c): optical gap 2.7 eV (give or take 0.1, taken as an indirect gap, at room temperature, from a Tauc plot of transmittance, on a polycrystalline film)."], "ground_state": {"method": "r²SCAN+rVV10", "program": "dft", "energy_above_hull_meV_per_atom": 6, "band_gap_eV": 1.92, "magnetic_order": "none"}, "notes_on_the_results": {"notes": ["G₀W₀ starts from r²SCAN without rVV10, whose gap on this structure is 1.94 eV.", "Other k-points, in another valley or along a flat band, lie so near an edge in energy that whether the gap is direct is too close to tell. Taken at face value, the valence band is 0.02 eV lower at a point near k = (0.46, 0.42, 0.21) than at the zone-boundary point k = (0.5, 0.5, −0.5), and the conduction band is 0.02 eV higher at the zone-boundary point k = (0.5, 0.5, −0.5) than at the zone-boundary point k = (1, 0, 0).", "On 50 k-points, with the screening and the empty bands cut off at 100 eV, G₀W₀'s gap is an unconverged 3.46 eV. Extrapolating the mesh, from 24 and 50 points, changes that by +0.02 eV. Extrapolating the basis, by runs with harder PAW files and cutoffs of up to 260 eV on a coarser mesh, and by a remainder that is fitted to higher cutoffs in small cells, changes it by +0.03 eV. The numerical error is about ±0.07 eV, mostly from the basis.", "Spin–orbit coupling changes r²SCAN's gap by under 0.02 eV.", "The remaining notes are on the crystal's structure and ground state.", "Learned potentials relaxed some other structures of this formula and put them higher, and DFT didn't calculate them, so one may still be lower."]}, "run_times": {"this_property": ["G₀W₀@r²SCAN quasiparticle energies with their ground state, 6 runs (6 atoms): from 6 s (4 k-points, 420 bands, 100 eV screening cutoff) to 31 s (4 k-points, 1,690 bands, 260 eV screening cutoff) on 4 vCPUs (AMD EPYC), summing to 1.8 min.", "r²SCAN+rVV10 single point with band energies, 2 runs (6 atoms, 64 k-points): 4 s (bands at 1 k-point) and 7 s (bands at 22 k-points) on 4 vCPUs (AMD EPYC).", "r²SCAN single point, 2 runs (6 atoms): 5 s (64 k-points) and 9 s (240 k-points) on 4 vCPUs (AMD EPYC).", "r²SCAN single point with band energies, 2 runs (6 atoms, 64 k-points): 6 s (bands at 20 k-points) and 10 s (bands at 103 k-points) on 4 vCPUs (AMD EPYC).", "r²SCAN+SOC single point with band energies (6 atoms, 64 k-points, with a search for the band edges over many further k-points): 10 s on 16 vCPUs (AMD EPYC).", "r²SCAN single point with band energies (6 atoms, 64 k-points, bands at 1 k-point): 4 s on 4 vCPUs (AMD EPYC).", "Together these used 13 vCPU-minutes."]}}